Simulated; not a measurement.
{"formula": "YbNiB4", "space_group": "Pbam", "property": "magnetic ground state among collinear orders", "method": {"name": "r²SCAN", "program": "dft", "known_error": "On compounds of Ce, Yb and the actinides in our tests, it told rightly whether a magnet has a net moment or is an antiferromagnet in 29 of 41, and gave moments to 30 of 43 that have no magnetic order. Its competing phases and elements may have used any of our builds. Put on one zero, their energies agreed within 0.13 meV per atom in nine of ten, but about one magnetic run in fifty ended in another state."}, "notes": ["The moments are spins alone, and a site's is that within a sphere whose radius is about 0.4 of its atom's shortest bond.", "The values with spin–orbit coupling rest on a further run, with no atom moved and the spins started along c. All the others leave it out.", "A real form can lie above another if it is made at high pressure or temperature. DFT can also misrank two forms, as r²SCAN puts rutile above anatase, and hcp Co above bcc.", "r²SCAN binds trivalent Yb too weakly, by about 0.6 eV for each Yb atom beyond its usual error, and divalent YbCl₂ by 0.4, in our tests against measurement. It also puts Yb's filled 4f levels too high, which narrows the gap of a compound of divalent Yb or closes it."], "caution": "Some of these results are doubtful; see the notes after them.", "values": {"magnetic_order": "antiferromagnetic", "kind_of_order_is_decided_in_this_method": true, "net_moment_μB_per_formula_unit": 0.0, "site_moments_μB": {"Yb": [0.38, -0.38], "Ni": [0.08, -0.08]}, "with_spin_orbit": {"sizes_of_spin_moments_μB": {"Yb": 0.17}}, "without_it_on_the_same_k_points": {"sizes_of_spin_moments_μB": {"Yb": 0.38}}, "list_of_orders": [{"order": "the ground state's order (spins opposed in all of the Yb–Yb pairs at 3.33 Å, none at 3.71 Å and none at 3.74 Å)", "energy_meV_per_magnetic_atom": -11.8}, {"order": "spins opposed in all of the Yb–Yb pairs at 3.33 Å, half at 3.71 Å and all at 3.74 Å", "energy_meV_per_magnetic_atom": -8.5}, {"order": "spins opposed in all of the Yb–Yb pairs at 3.33 Å, half at 3.71 Å and none at 3.74 Å", "energy_meV_per_magnetic_atom": -8.3}, {"order": "spins opposed in all of the Yb–Yb pairs at 3.33 Å, all at 3.71 Å and none at 3.74 Å", "energy_meV_per_magnetic_atom": -7.9}, {"order": "no moments", "energy_meV_per_magnetic_atom": 0}]}, "structure": {"cell": {"a": 5.875, "b": 11.383, "c": 3.338}, "sites": [["Yb", "4g", 0.1279, 0.1502, 0], ["Ni", "4g", 0.1337, 0.4123, 0], ["B", "4h", 0.0225, 0.6914, 0.5], ["B", "4h", 0.113, 0.5472, 0.5], ["B", "4h", 0.1377, 0.9675, 0.5], ["B", "4h", 0.2161, 0.8155, 0.5]], "relaxed_in": "r²SCAN", "starting_structure": "a measured one from the Crystallography Open Database"}, "ground_state": {"method": "r²SCAN", "program": "dft", "energy_above_hull_meV_per_atom": 30}, "notes_on_the_results": {"notes": ["By their coarse meshes of k-points, the list's energies can be several meV off.", "The crystal lies 30 meV per atom above another structure of this formula, one built by analogy with a form of ErNiB₄, in space group I4/mmm.", "Spins are opposed in all of the Yb–Yb pairs at 3.34 Å and in none at 3.71 Å. The spins form alternating (001) layers, 3.3 Å apart. Only some starts reach its moments, and DFT often gives such a metal moments that the real one lacks, so this one's may not be real.", "This is the lowest state found from 16 collinear starts. The list's distances and energies, per Yb, are from rougher runs with fewer k-points, on the structure relaxed from parallel spins. With the two compared states relaxed and with the full k-points, this state lies 13.1 meV per Yb below the state without moments. The list leaves out further states, from −7.9 up.", "Spin–orbit coupling takes the ground state's density of states at the Fermi level from 0.34 to 0.54 per eV per atom. So large a change may come from a sharp peak, and is then unreliable."]}}